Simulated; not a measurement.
{"formula": "SrSnO3", "space_group": "C2/c", "property": "effective masses", "method": {"name": "r²SCAN without spin–orbit coupling or phonons, as the bare bands' conductivity masses, averaged over each edge's carriers at 300 K", "program": "The DFT code and BoltzTraP2 26.3.1", "known_error": "We have no test on bands as narrow as its holes', whose masses depend strongly on the functional, and whose real carriers often hop as small polarons, while in our tests the electrons' masses of 12 semiconductors were 8% off HSE06's."}, "notes": ["A carrier's mass is the harmonic mean over directions.", "The distance to the next band is the least at one k-point, among the states within 0.1 eV of the edge.", "Coordinates of k are in the reciprocal axes of the conventional cell.", "The remaining notes are on the crystal's structure and ground state.", "The gap in r²SCAN is typically 20 to 30% too narrow, by our tests."], "structure": {"cell": {"a": 11.175, "b": 9.969, "c": 5.471, "beta": 93.51}, "sites": [["Sr", "8f", 0.2138, 0.1091, 0.2851], ["Sn", "4e", 0, 0.42, 0.25], ["Sn", "4e", 0, 0.7651, 0.25], ["O", "8f", 0.0964, 0.4242, 0.9306], ["O", "8f", 0.0985, 0.2858, 0.4524], ["O", "8f", 0.1347, 0.1179, 0.8647]], "relaxed_in": "r²SCAN", "starting_structure": "a calculated one from the Alexandria database"}, "values": {"electron_mass_mₑ": 0.41, "electron_masses_by_direction_mₑ": {"at 3° from the normal to the ab plane": 0.36, "along b": 0.44, "at 3° from a": 0.45}, "electron_density_of_states_mass_mₑ": 0.4, "effective_density_of_conduction_states_at_300_K_per_cm3": 6.5e+18, "conduction_bottom_at": "Γ", "distance_to_the_next_conduction_band_eV": 2.17, "hole_mass_mₑ": 8.1, "hole_masses_by_direction_mₑ": {"at 2° from [101]": 4.7, "along b": 9.2, "at 22° from c": 21}, "hole_density_of_states_mass_mₑ": 11, "effective_density_of_valence_states_at_300_K_per_cm3": 9e+20, "valence_top_at": "near k = (0.89, 0.11, 0.13)", "distance_to_the_next_valence_band_eV": 0.01}, "ground_state": {"method": "r²SCAN", "program": "dft", "energy_above_hull_meV_per_atom": 116, "magnetic_order": "none"}, "notes_on_the_results": {"notes": ["The remaining notes are on the crystal's structure and ground state.", "The crystal lies 116 meV per atom above another structure of this formula, a measured one (COD 9014162) in space group Pnma."]}, "run_times": {"this_property": ["r²SCAN single point with band energies, 6 runs (20 atoms, 30 k-points): from 11 s (bands at 55 k-points) to 55 s (bands at 320 k-points) on 16 vCPUs, summing to 2.5 min.", "r²SCAN single point with band energies (20 atoms, 30 k-points, bands at 1 k-point): 16 s on 4 vCPUs (Intel Xeon).", "BoltzTraP2, band interpolation and Boltzmann transport (20 atoms, 8 bands, 511 irreducible k-points): 25 s on 4 vCPUs (AMD EPYC).", "Together these used 42 vCPU-minutes."]}}